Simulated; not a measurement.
{"formula": "Y4AgAl12", "space_group": "Im-3m", "property": "Bader charges", "method": {"name": "r²SCAN, with Bader's analysis of the density", "program": "our DFT code", "known_error": "In our tests on over 100 crystals, our DFT code's and VASP's mean charges of an element differed by 0.01 e in the median, and by about 0.3 e at most, in perchlorates, where our DFT code's match a calculation with all the electrons."}, "notes": ["Sites are numbered by element in the order of the structure's list, and are given only where an element's atoms differ by 0.05 e or more.", "A Bader charge is not an oxidation state: in a salt it's usually smaller, and in an alloy it also counts how the atoms share the space.", "Our own script averages the atoms' charges, and gives any maximum of the density on a bond between two like atoms of a non-metal or metalloid to those atoms.", "Electrons between the atoms, as in an electride, count as an atom's unless the density has a maximum there."], "values": {"mean_charges_e": {"Y": 1.39, "Ag": -2.06, "Al": -0.29}, "charges_of_unlike_sites_e": {"Al1": -0.25, "Al2": -0.33}, "mean_basin_volumes_Å3": {"Y": 16.2, "Ag": 29.5, "Al": 19.4}}, "structure": {"cell": {"a": 8.676}, "sites": [["Y", "8c", 0.25, 0.25, 0.25], ["Ag", "2a", 0, 0, 0], ["Al", "12d", 0.25, 0, 0.5], ["Al", "12e", 0.3024, 0, 0]], "relaxed_in": "r²SCAN", "starting_structure": "a calculated one from the Alexandria database"}, "ground_state": {"method": "r²SCAN", "program": "our DFT code", "energy_above_hull_meV_per_atom": 14, "magnetic_order": "none"}, "run_times": {"this_property": ["Our DFT code, r²SCAN single point with Bader charges (17 atoms, 7×7×7 k-mesh): 25 s on 4 vCPUs (AMD EPYC)."]}}